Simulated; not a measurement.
{"material": "amorphous Si₁₁S₅₀Se₃₉", "family": "infrared chalcogenide glasses", "design": {"base": "S", "second": "Se", "second_percent": 39, "third": "Si", "third_percent": 11, "fourth": null, "fourth_percent": 0}, "nominal_atomic_percent": {"S": 50.0, "Se": 39.0, "Si": 11.0}, "method": "One cell of this glass, which learned potentials quenched from the melt and DFT then relaxed. One cell's values scatter about the glass's. The melts were cooled under a load, which was chosen to bring six trial glasses near their measured densities. So fast a quench leaves more disorder than a real glass has, and the composition may really crystallise or unmix. VASP then calculated the cells in r²SCAN+rVV10 at one k-point, without spin. A cell counts as relaxed if no force is over 0.15 eV/Å. A learned potential proposes how the ions follow a strain or a field, and directions in which it slides are pinned. That can leave one cell's modulus a fifth too high. The moduli are Voigt's averages, an upper bound. Neighbours are counted within 0.4 Å of the sum of their covalent radii but not across four-membered rings, and their means are over the atoms. The mean bond length averages each kind of bond's median. The formation energy is from the elements' crystals and molecules, whose runs had their own cutoff and k-meshes, with no correction. The electrons' responses are plain r²SCAN's. The spectrum is of independent electrons on a finer mesh, with the empty bands raised by HSE06's shift. Tauc's line is fitted where α is 100,000 to 400,000 per cm. The index is at 1550 nm, from that spectrum alone. The index leaves out the defects' absorption, below the Tauc gap or under 0.25 eV in r²SCAN. A nearly gapless cell's index can be a fifth from the others'.", "check_against_measurements": {"summary": "Against measurements on chalcogenide films and glasses, this method's mean error, and its root-mean-square error in a change, were: density 3% low and 4% (32 cases, and 1 with no value); Young's modulus 14% low and 20% (32 cases); index 7% high and 11% (18 cases); dielectric constant κ 4% high and 24% (8 cases, and 2 with no value); Tauc gap 22% low and 29% (27 cases). Over amorphous materials of all sorts, they were 1% high and 2% for 50 bond lengths, and 1% high and 13% for 53 coordination numbers. Between like materials the Tauc gap did no better than predicting no change. There were too few cases to judge dielectric constant κ. No formation energy or thermal conductivity was compared.", "properties": {"density": {"bar": "met", "least_change_taken_as_resolved": "10%"}, "Young's modulus": {"bar": "missed, with an error in a change of 20%, against a bar of 13% and 44% for predicting no change", "least_change_taken_as_resolved": "22%"}, "refractive index": {"bar": "missed, with an error in a change of 11%, against a bar of 3.5% and 22% for predicting no change", "least_change_taken_as_resolved": "13%"}, "mean bond length": {"bar": "missed, with an error in a change of 2.7% among films, against a bar of 2% and 22% for predicting no change", "least_change_taken_as_resolved": "4%"}, "mean coordination number": {"bar": "missed, with an error in a change of 13% (15% among films), against a bar of 10% and 69% for predicting no change", "least_change_taken_as_resolved": "17%"}}, "failed": {"Tauc gap, between like materials": "an error in a change of 29%, against a bar of 9% and 24% for predicting no change"}}, "atoms_in_the_cell": {"S": 50, "Se": 39, "Si": 11}, "density_g_per_cm3": 2.764, "youngs_modulus_gpa": 8.2, "mean_coordination": 2.22, "mean_bond_length_angstrom": 2.198, "formation_energy_ev_per_atom": -0.104, "static_dielectric_constant": 5.595, "refractive_index": 2.127, "bulk_modulus_gpa": 7.502, "shear_modulus_gpa": 3.111, "electronic_dielectric_constant": 4.657, "hse06_gap_between_levels_at_gamma_ev": 2.351, "failures": [], "structure_from_the_learned_potential": {"cubic_cell_side_angstrom": 14.257, "positions_angstrom": {"S": [[12.08, 8.53, 6.637], [8.943, 7.858, 12.872], [8.058, 1.92, 14.12], [7.192, 2.934, 10.183], [1.549, 7.311, 6.731], [4.727, 11.699, 3.327], [1.764, 11.552, 9.043], [1.942, 13.652, 11.463], [7.253, 2.107, 1.729], [4.682, 12.119, 14.094], [5.674, 3.461, 1.691], [3.459, 7.844, 12.314], [8.188, 9.424, 11.822], [4.447, 5.077, 10.762], [8.587, 5.614, 2.208], [5.86, 6.462, 0.064], [10.005, 13.115, 13.512], [7.847, 0.044, 8.294], [10.785, 11.632, 12.409], [3.515, 3.329, 6.526], [11.989, 11.041, 1.032], [13.983, 7.394, 3.53], [10.944, 9.76, 2.277], [1.084, 1.963, 13.42], [1.502, 3.509, 6.147], [3.05, 6.61, 10.753], [14.071, 12.342, 3.594], [13.688, 6.291, 11.71], [10.122, 1.35, 3.944], [5.53, 13.511, 2.703], [8.999, 5.978, 10.206], [1.635, 14.121, 13.371], [2.409, 9.414, 4.434], [10.208, 6.909, 11.519], [6.873, 9.707, 1.271], [3.968, 14.043, 11.094], [1.381, 13.019, 2.435], [12.158, 6.811, 0.625], [12.257, 5.181, 7.158], [8.872, 14.136, 4.586], [9.315, 4.732, 0.452], [6.93, 7.483, 7.157], [8.782, 3.377, 7.075], [10.635, 12.391, 10.429], [1.504, 10.201, 10.489], [3.701, 9.02, 1.296], [11.22, 11.549, 5.554], [10.438, 1.732, 9.536], [4.164, 2.148, 4.936], [6.238, 5.719, 7.934]], "Se": [[0.479, 0.128, 7.108], [8.687, 4.027, 11.359], [1.937, 2.921, 11.729], [13.671, 9.215, 12.983], [13.77, 3.744, 3.146], [7.02, 0.47, 12.809], [4.151, 9.843, 7.657], [2.634, 5.675, 3.66], [7.795, 12.683, 13.635], [11.52, 4.436, 3.268], [12.354, 13.455, 2.832], [2.919, 0.367, 5.035], [6.715, 4.051, 6.561], [5.356, 8.535, 6.051], [4.599, 9.605, 11.537], [8.724, 12.58, 2.977], [5.861, 6.846, 3.423], [13.18, 13.879, 8.785], [10.958, 6.85, 7.647], [14.024, 10.254, 0.82], [12.429, 3.601, 13.804], [12.17, 0.848, 4.585], [6.342, 0.385, 6.704], [1.638, 0.843, 3.042], [0.437, 2.461, 7.739], [3.938, 1.177, 9.412], [8.907, 9.173, 4.718], [12.834, 4.534, 10.597], [0.666, 10.885, 7.201], [1.297, 5.768, 0.41], [6.511, 8.696, 10.553], [4.137, 13.944, 1.047], [11.058, 0.184, 7.956], [4.392, 13.855, 7.695], [13.896, 5.282, 8.637], [4.064, 3.843, 12.511], [13.823, 10.945, 11.444], [11.24, 10.577, 9.393], [9.217, 9.904, 8.294]], "Si": [[5.576, 8.02, 1.48], [11.321, 4.888, 1.043], [13.508, 5.625, 13.714], [1.569, 7.446, 4.601], [10.371, 9.751, 6.349], [2.231, 9.34, 6.568], [0.615, 5.68, 2.608], [6.533, 5.422, 1.795], [4.988, 10.72, 1.443], [10.074, 10.948, 3.84], [8.496, 2.044, 8.723]]}}, "structure_relaxed_by_dft": {"cubic_cell_side_angstrom": 14.422, "positions_angstrom": {"S": [[12.211, 8.563, 6.668], [8.947, 7.906, 12.962], [8.138, 1.99, 14.413], [7.582, 2.871, 10.362], [1.481, 7.318, 6.766], [4.914, 11.921, 3.406], [1.798, 11.63, 9.184], [2.162, 13.876, 11.606], [7.298, 2.225, 1.838], [4.805, 12.3, 14.339], [5.718, 3.568, 1.705], [3.568, 8.007, 12.545], [8.28, 9.59, 12.033], [4.407, 5.184, 10.983], [8.678, 5.692, 2.153], [5.898, 6.611, 0.13], [10.18, 13.272, 13.605], [8.02, 0.059, 8.251], [10.905, 11.768, 12.508], [3.355, 3.4, 6.566], [11.922, 11.066, 1.057], [14.116, 7.48, 3.555], [10.995, 9.748, 2.369], [1.105, 1.976, 13.592], [1.34, 3.525, 6.11], [3.033, 6.737, 11.053], [14.191, 12.468, 3.525], [13.843, 6.375, 11.817], [10.197, 1.251, 3.867], [5.697, 13.729, 2.746], [9.223, 5.972, 10.3], [1.855, 14.359, 13.504], [2.351, 9.511, 4.569], [10.289, 7.054, 11.628], [6.97, 9.84, 1.307], [4.165, 14.392, 11.208], [1.391, 13.205, 2.472], [12.294, 6.916, 0.568], [12.253, 5.214, 7.406], [9.023, 14.186, 4.606], [9.399, 4.904, 0.346], [6.905, 7.533, 7.323], [8.761, 3.46, 7.105], [10.837, 12.522, 10.506], [1.578, 10.397, 10.743], [3.798, 9.204, 1.468], [11.333, 11.588, 5.598], [10.735, 1.714, 9.29], [4.12, 2.255, 5.03], [6.285, 5.773, 8.18]], "Se": [[0.435, 0.052, 6.978], [9.327, 3.893, 11.224], [1.912, 3.043, 11.946], [13.711, 9.377, 13.114], [13.872, 3.853, 3.061], [7.142, 0.501, 13.112], [4.101, 9.833, 7.782], [2.623, 5.785, 3.652], [7.963, 12.875, 13.844], [11.612, 4.523, 3.177], [12.47, 13.556, 2.764], [3.013, 0.364, 5.129], [6.624, 4.064, 6.832], [5.301, 8.505, 6.188], [4.628, 9.764, 11.658], [8.868, 12.607, 3.029], [5.971, 6.949, 3.488], [13.341, 13.904, 8.672], [11.14, 7.002, 7.923], [14.007, 10.42, 0.789], [12.606, 3.698, 13.944], [12.285, 0.862, 4.458], [6.429, 0.416, 6.743], [1.638, 0.827, 3.184], [0.306, 2.365, 7.658], [4.033, 1.31, 9.486], [8.977, 9.208, 4.874], [13.053, 4.54, 10.772], [0.588, 10.842, 7.465], [1.278, 5.938, 0.401], [6.612, 9.041, 10.672], [4.27, 14.129, 1.133], [11.178, 14.358, 7.904], [4.508, 14.108, 7.814], [14.024, 5.183, 8.738], [4.066, 3.899, 12.711], [14.023, 11.125, 11.613], [11.434, 10.675, 9.531], [9.408, 9.964, 8.432]], "Si": [[5.66, 8.17, 1.565], [11.425, 4.999, 0.949], [13.663, 5.741, 13.839], [1.534, 7.53, 4.643], [10.512, 9.802, 6.452], [2.154, 9.353, 6.7], [0.591, 5.8, 2.597], [6.595, 5.531, 1.828], [5.114, 10.898, 1.527], [10.15, 10.942, 3.938], [8.701, 2.047, 8.719]]}}, "run_times": ["melt and quench on a learned NEP in LAMMPS, and an anneal on PET-MAD-S 1.6, 6 runs (100 atoms): 902 to 1,665 s each on 4 vCPUs (AMD EPYC).", "r²SCAN+rVV10 relaxation in VASP, 6 runs (100 atoms): 304 to 2,735 s each on 16 vCPUs (AMD EPYC, Intel Xeon).", "r²SCAN response to a field in VASP, 4 runs (100 atoms): 1,771 to 2,663 s each on 16 vCPUs (AMD EPYC).", "r²SCAN+rVV10 force constants in VASP, 4 runs (100 atoms): 668 to 1,065 s each on 16 vCPUs (AMD EPYC).", "r²SCAN+rVV10 elastic constants in VASP, 5 runs (100 atoms): 752 to 2,682 s each on 16 vCPUs (AMD EPYC, Intel Xeon).", "HSE06 levels in VASP, 4 runs (100 atoms): 183 to 306 s each on 16 vCPUs (AMD EPYC).", "r²SCAN optical spectrum in VASP, 4 runs (100 atoms): 454 to 725 s each on 16 vCPUs (AMD EPYC, Intel Xeon).", "r²SCAN+rVV10 elastic constants in VASP, with no result: 810 s on 16 vCPUs (Intel Xeon)."]}